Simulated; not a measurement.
{"formula": "MnPd6Cu", "space_group": "P4/mmm", "property": "plasma frequency and Fermi velocity", "method": {"name": "r²SCAN", "program": "The DFT code and BoltzTraP2 26.3.1", "known_error": "In our tests on 28 metals, its plasma frequencies missed the measured ones by 13% in the median and were mostly too high, most of all in the magnets Fe and FeSn, at 1.7 and 2.6 times the measured."}, "notes": ["BoltzTraP2 interpolated the bands from 10710 irreducible k-points. The sums over the Fermi surface are at 300 K, without spin–orbit coupling. The plasma frequency is Drude's, unscreened. All electrons are taken to have one mean free path λ, which isn't calculated. Correlations that make electrons heavier are left out.", "These are the figures of the magnetic order that is given, and can change much with that order.", "The remaining notes are on the crystal's structure and ground state.", "r²SCAN can give a metal moments that are too large, or that the real one lacks, and can choose the wrong order."], "structure": {"cell": {"a": 3.871, "c": 7.746}, "sites": [["Mn", "1a", 0, 0, 0], ["Pd", "1c", 0.5, 0.5, 0], ["Pd", "1d", 0.5, 0.5, 0.5], ["Pd", "4i", 0, 0.5, 0.2534], ["Cu", "1b", 0, 0, 0.5]], "relaxed_in": "r²SCAN", "starting_structure": "a calculated one from the Alexandria database"}, "values": {"plasma_frequency_eV": 4.62, "rms_fermi_velocity_1e5_m_per_s": 3.51, "resistivity_times_mean_free_path_1e-16_ohm_m2": 10.2, "lowest_plasma_frequency_eV": 4.25, "highest_plasma_frequency_eV": 4.8, "resistivity_times_mean_free_path_along_best_axis_1e-16_ohm_m2": 9.57, "resistivity_times_mean_free_path_along_worst_axis_1e-16_ohm_m2": 11.6}, "ground_state": {"method": "r²SCAN", "program": "dft", "energy_above_hull_meV_per_atom": 15, "magnetic_order": "antiferromagnetic"}, "notes_on_the_results": {"notes": ["The plasma frequency is 4.80 eV in the ab plane and 4.25 along c, with a root mean square of 4.62. On their own k-mesh, these sums have 0.96 states per eV and atom at the Fermi level.", "The resistivity times λ is 9.57 × 10⁻¹⁶ Ω m² in the ab plane and 11.6 along c, with a harmonic mean of 10.2."]}, "run_times": {"this_property": ["r²SCAN single point with band energies, 79 runs (16 atoms, 392 k-points, spin-polarised): from 21 s (bands at 44 k-points) to 2.8 min (bands at 245 k-points) on 16 vCPUs, summing to 1.8 h.", "BoltzTraP2, band interpolation and Boltzmann transport, 5 runs (16 atoms): from 6 s (24 bands, 44 irreducible k-points) to 30 s (24 bands, 1,467 irreducible k-points) on 4 vCPUs (AMD EPYC), summing to 67 s.", "BoltzTraP2, band interpolation and Boltzmann transport, 2 runs (16 atoms, 24 bands): 1.9 min (3,900 irreducible k-points) and 12 min (10,710 irreducible k-points) on 32 vCPUs (AMD EPYC).", "Together these used 36 vCPU-hours."]}}